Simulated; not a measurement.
{"formula": "SrPd2GeSi", "space_group": "I4mm", "property": "plasma frequency and Fermi velocity", "method": {"name": "r²SCAN", "program": "The DFT code and BoltzTraP2 26.3.1", "known_error": "In our tests on 28 metals, its plasma frequencies missed the measured ones by 13% in the median and were mostly too high, most of all in the magnets Fe and FeSn, at 1.7 and 2.6 times the measured."}, "notes": ["BoltzTraP2 interpolated the bands from 525 irreducible k-points. The sums over the Fermi surface are at 300 K, without spin–orbit coupling. The plasma frequency is Drude's, unscreened. All electrons are taken to have one mean free path λ, which isn't calculated. Correlations that make electrons heavier are left out."], "structure": {"cell": {"a": 4.355, "c": 10.101}, "sites": [["Sr", "2a", 0, 0, 0], ["Pd", "4b", 0, 0.5, 0.246], ["Ge", "2a", 0, 0, 0.3777], ["Si", "2a", 0, 0, 0.6332]], "relaxed_in": "r²SCAN", "starting_structure": "a calculated one from the Open Quantum Materials Database"}, "values": {"plasma_frequency_eV": 5.35, "rms_fermi_velocity_1e5_m_per_s": 6.32, "resistivity_times_mean_free_path_1e-16_ohm_m2": 11.3, "lowest_plasma_frequency_eV": 5.24, "highest_plasma_frequency_eV": 5.57, "resistivity_times_mean_free_path_along_best_axis_1e-16_ohm_m2": 10.9, "resistivity_times_mean_free_path_along_worst_axis_1e-16_ohm_m2": 12.2}, "ground_state": {"method": "r²SCAN", "program": "dft", "energy_above_hull_meV_per_atom": 4, "magnetic_order": "none"}, "notes_on_the_results": {"notes": ["The plasma frequency is 5.24 eV in the ab plane and 5.57 along c, with a root mean square of 5.35. On their own k-mesh, these sums have 0.53 states per eV and atom at the Fermi level.", "The resistivity times λ is 10.9 × 10⁻¹⁶ Ω m² in the ab plane and 12.2 along c, with a harmonic mean of 11.3."]}, "run_times": {"this_property": ["r²SCAN single point with band energies, 4 runs (5 atoms, 512 k-points): from 15 s (bands at 89 k-points) to 37 s (bands at 320 k-points) on 4 vCPUs (AMD EPYC), summing to 1.8 min.", "r²SCAN single point with band energies (5 atoms, 512 k-points, bands at 525 k-points): 15 s on 16 vCPUs (AMD EPYC).", "BoltzTraP2, band interpolation and Boltzmann transport, 3 runs (5 atoms, 4 bands): from 9 s (89 irreducible k-points) to 12 s (525 irreducible k-points) on 4 vCPUs (AMD EPYC), summing to 33 s.", "Together these used 13 vCPU-minutes."]}}